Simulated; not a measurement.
{"formula": "SrCa4Pd2", "space_group": "P2_1/m", "property": "orbital make-up of the electronic states", "method": {"name": "r²SCAN, with Löwdin's projections of the states", "program": "our DFT code", "known_error": "In our tests on 61 crystals, our DFT code and VASP agreed within 0.05 eV on a centre and 1 point on a share nine times in ten, but another choice of orbitals often changes a share by 10 to 60% of itself, and typically moves a centre by 0.1 eV, or by 0.3 for an early metal's d and 0.7 for a metal's p."}, "notes": ["Our DFT code projects the states on free atoms' orbitals, made orthogonal by Löwdin's method, and our own script averages over energy, so counts and shares are approximate.", "A shell's centre is the mean energy of the middle 80% of its filled states, over all its element's atoms, and its marks are the means around their 10% and 90% points. Its count includes its share of the bonds, so a formally empty shell has one too.", "Energies are from the Fermi level, and states are counted down to −12 eV. A shell may have gaps between its marks, so its centre is a mean and needn't be a level. Weight in a distant band can pull a mark far out, and the centre too.", "Densities of states are of both spins, and are converged to about 5%, except beside narrow peaks and in dips. Those at the Fermi level are averaged over about 0.1 eV, so beside a steep edge they take in its tail.", "The rest of the states lies in shells that aren't named, such as most elements' outer s, or in no orbital, as between the atoms. Most metals' empty p shells aren't projected on, so their neighbours' counts and shares take in part of that weight.", "The empty d shells of Sr and Ca are projected on for the shares, and not for the counts.", "The d shells of Sr and Ca are wide enough to take in part of the neighbours' states, so their weight at the Fermi level can be too high."], "structure": {"cell": {"a": 8.035, "b": 6.717, "c": 8.825, "beta": 113.43}, "sites": [["Sr", "2e", 0.003, 0.25, 0.3369], ["Ca", "2e", 0.3294, 0.25, 0.7723], ["Ca", "2e", 0.6248, 0.25, 0.483], ["Ca", "4f", 0.2466, 0.0001, 0.0779], ["Pd", "2e", 0.5869, 0.25, 0.1274], ["Pd", "2e", 0.9764, 0.25, 0.7895]], "relaxed_in": "r²SCAN", "starting_structure": "a calculated one from the Alexandria database"}, "values": {"filled_shells": {"Pd 4d": {"electrons_per_atom": 9.7, "centre_eV": -2.91, "lower_mark_eV": -3.2, "upper_mark_eV": -2.6}}, "states_at_the_fermi_level_per_eV_per_atom": 0.49, "mean_states_per_eV_per_atom_in_ranges_from_the_fermi_level": {"−1.5 to 0 eV": 0.47, "−0.3 to 0 eV": 0.51, "0 to 0.3 eV": 0.55, "0 to 1.5 eV": 1.0}, "shares_at_the_fermi_level_percent": {"Ca 3d": 43, "Sr 4d": 15, "Pd 4d": 4, "the rest": 38}, "states_at_the_fermi_level_per_eV_per_atom_of_its_element": {"Sr 4d": 0.5, "Ca 3d": 0.36, "Pd 4d": 0.073}}, "ground_state": {"method": "r²SCAN", "program": "our DFT code", "energy_above_hull_meV_per_atom": 53, "magnetic_order": "none"}, "notes_on_the_results": {"notes": ["Within 1.5 eV of the Fermi level the density of states, per eV and atom and averaged over about 0.1 eV, is highest (1.45) at +1.35 eV. Within 1.5 eV of the Fermi level it is lowest (0.36) at −1.35 eV."]}, "run_times": {"this_property": ["Our DFT code, r²SCAN single point with density of states, 2 runs (14 atoms, 150 k-points, 720-point k-mesh for the density of states): 44 to 49 s each on 16 vCPUs (AMD EPYC).", "Of these, the runs added for the analysis of the shells (methods run: r²SCAN) used 12 vCPU-minutes.", "Of these, the runs added for the analysis of the Fermi level (methods run: r²SCAN) used 13 vCPU-minutes.", "A calculation may also rest on runs that weren't added for it."]}}